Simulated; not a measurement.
{"material": "amorphous Si₅₆Al₂₂B₂₂ oxynitride with 22% N", "nominal_atomic_percent": {"Al": 8.45, "B": 8.45, "N": 13.55, "O": 48.04, "Si": 21.51}, "how_its_cells_were_made": "The learned potential PET-MAD-S 1.6 cooled 6 melts of about 101 atoms (starting temperature 4100 to 4400 K) at 110 to 120 K/ps, with its pressure corrected to DFT's, to 45% of their starting temperature, and then to 300 K in a few ps. VASP, in r²SCAN+rVV10 without spin, then relaxed each glass's atoms and volume at 0 K. Springs kept the hot anions from pairing. So fast a quench leaves more disorder than a real glass has, and the composition may really crystallise or unmix.", "caution": "Some of these results are doubtful; see the notes after them.", "cell": "Number 5 of 6. One cell's values scatter about the glass's.", "atoms_in_the_cell": {"Al": 8, "B": 8, "N": 14, "O": 47, "Si": 22}, "structure": {"method": "A learned potential's quench, last relaxed in r²SCAN+rVV10 by our DFT code.", "cubic_cell_side_angstrom": 10.816, "positions_angstrom": {"Al": [[4.73, 10.55, 8.29], [3.39, 10.57, 0.51], [3.88, 4.86, 9.09], [8.91, 5.41, 3.69], [10.73, 0.92, 5.43], [7.44, 5.14, 0.79], [10.24, 3.92, 1.73], [8.94, 9.23, 0.55]], "B": [[10.3, 10.4, 9.33], [10.46, 3.43, 4.76], [4.26, 9.55, 3.63], [7.1, 5.9, 5.9], [5.49, 3.26, 2.22], [1.38, 1.94, 1.01], [2.15, 9.02, 2.76], [4.77, 4.46, 0.92]], "N": [[4.24, 3.98, 2.18], [6.97, 5.35, 7.27], [8.17, 5.0, 9.9], [10.33, 3.58, 8.46], [2.02, 4.6, 9.3], [7.04, 9.29, 0.53], [2.8, 9.08, 1.44], [9.45, 0.09, 1.43], [1.9, 0.98, 0.27], [6.48, 7.1, 9.53], [0.78, 10.44, 8.65], [9.64, 9.18, 9.66], [4.69, 8.8, 7.88], [3.88, 6.48, 8.29]], "O": [[4.58, 7.86, 10.8], [1.02, 10.52, 5.88], [5.84, 1.0, 5.18], [0.21, 6.76, 9.06], [4.68, 10.78, 3.21], [3.32, 10.67, 9.46], [9.61, 7.92, 1.45], [7.7, 5.26, 4.88], [6.01, 2.28, 2.91], [0.8, 2.6, 4.86], [3.23, 6.49, 2.24], [5.54, 3.28, 6.24], [5.26, 3.8, 8.72], [4.3, 1.01, 7.24], [9.43, 2.89, 0.35], [0.89, 2.87, 1.72], [4.94, 5.8, 3.99], [7.4, 1.24, 0.17], [6.17, 10.75, 9.17], [2.01, 6.83, 0.06], [9.85, 1.37, 6.85], [0.93, 8.5, 2.96], [2.11, 8.49, 7.21], [7.4, 0.13, 3.24], [1.9, 2.06, 8.51], [6.47, 7.11, 5.64], [9.83, 0.83, 9.75], [7.76, 2.86, 7.69], [3.42, 2.32, 5.15], [2.92, 9.37, 3.84], [6.12, 3.88, 1.05], [2.51, 4.63, 4.21], [8.71, 7.06, 8.08], [10.42, 8.62, 7.16], [9.38, 9.33, 3.65], [9.67, 3.67, 5.83], [6.67, 6.61, 1.34], [10.22, 4.08, 3.59], [9.77, 1.06, 4.01], [4.31, 5.19, 10.78], [5.17, 8.55, 3.84], [9.95, 6.75, 3.78], [3.78, 7.31, 5.66], [1.83, 3.93, 6.73], [4.99, 0.34, 0.69], [8.68, 4.83, 1.99], [10.75, 4.92, 0.1]], "Si": [[9.01, 10.8, 3.08], [0.92, 9.56, 7.16], [10.17, 8.09, 2.95], [5.12, 7.22, 4.78], [4.97, 7.56, 8.98], [2.24, 3.4, 5.25], [4.76, 1.88, 6.0], [9.97, 7.93, 8.55], [6.38, 10.79, 10.75], [3.52, 7.76, 7.18], [3.15, 7.51, 0.95], [6.37, 3.78, 7.54], [6.35, 7.79, 0.3], [7.58, 6.11, 8.68], [6.02, 0.79, 3.6], [3.66, 5.23, 3.2], [9.32, 2.82, 7.23], [1.28, 3.54, 8.24], [9.6, 4.11, 9.92], [1.12, 5.84, 10.0], [9.0, 1.22, 0.28], [1.89, 0.69, 9.33]]}}, "density": {"method": "The volume that VASP's r²SCAN+rVV10 gave after the learned potential's quench.", "known_error": "It was 4% from the measured density (root mean square) in 45 oxide glasses and dense films.", "g_per_cm3": 2.45}, "thermal_conductivity": {"method": "Calculated by the harmonic theory of Allen and Feldman, in r²SCAN+rVV10 without spin, by our plane-wave PAW DFT code. That relaxed the cell's atoms again at its volume, to 0.003 eV/Å, and found its force constants by perturbation theory, at 500 eV and Γ. They were interpolated to 4×4×4 wavevectors, with the long-ranged forces of the Born charges. A mode's diffusivity sums its couplings to the others by the heat flux, and we gave that sum's delta function a Gaussian's standard deviation of 1.7 meV, which is four spacings of the lower half of the modes. The modes have Bose–Einstein statistics, and the structure is frozen at every temperature. Anharmonicity, the long free paths of sound waves, any electrons' heat and a film's interfaces are left out.", "known_error": "It usually reads low, and it failed its check on films. For about 55 bulk oxide glasses at room temperature, it gave a median 0.8 of the measured value, and 0.65 to 1.1 for eight in ten. About a quarter of those were measured as diffusivities, which we multiplied by our own heat capacities. For 19 oxide and nitride films the median was 0.8 too, but that range was 0.5 to 1.6, and it predicted the changes between one laboratory's films no better than assuming none. In–Zn and In–Ga–Zn oxides read 0.45 to 0.75, and no oxide of Hf or Zr could be checked. Other temperatures are nearly unchecked, and the cold values can be much lower still, as Si₃N₄'s was at 100 K.", "at_300_k_w_per_m_k": 1.01, "along_x_y_and_z_at_300_k_w_per_m_k": [1.14, 0.98, 0.912], "by_temperature_w_per_m_k": {"100 K": 0.462, "150 K": 0.671, "200 K": 0.821, "250 K": 0.93, "300 K": 1.01, "400 K": 1.12, "500 K": 1.19, "600 K": 1.23}}, "dielectric_response": {"method": "Perturbation theory in r²SCAN+rVV10 by our DFT code, on a shifted 2×2×2 mesh, with the ions' part from the harmonic modes at Γ. One soft mode can dominate that part in a cell.", "known_error": "These weren't themselves checked against measurements. In 356 oxide cells both constants were a median 2% above those of a method in VASP, whose static constant erred by about 25% against measured oxides. That one was 1.6 to 1.8 times too high for five of nine films with much La or Zr, and only 0.4 to 0.6 of the four highest measured constants, those of Nb₂O₅, SrTa₂O₆, LaLuO₃ and a bismuth borate.", "electronic_dielectric_constant": 2.59, "static_dielectric_constant": 4.96, "mean_born_charges_e": {"Al": 2.72, "B": 2.09, "N": -2.0, "O": -1.72, "Si": 3.21}}, "notes_on_the_results": {"caution": ["In this cell, as last relaxed in r²SCAN+rVV10 by our DFT code, boron has only two neighbours within 2 Å at 1 of 8 sites. The learned potential's fast quench often leaves such atoms, which a real glass needn't have. In r²SCAN+rVV10, cells with them typically have a harmonic mode at 1,800 to 2,100 cm⁻¹, which cells without them lack."]}, "run_times": ["r²SCAN+rVV10 relaxation, perturbation theory with a field and Allen–Feldman sums in our DFT code (99 atoms): 417 s on 16 vCPUs (AMD EPYC)."]}